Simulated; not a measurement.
{"formula": "YTiO3", "space_group": "Pnma", "property": "the elastic constants, and the bulk, shear and Young's moduli", "method": {"name": "small strains, starting from the crystal as relaxed in PBE+D3", "program": "our DFT code", "run_in": "PBE+D3", "as_run": ["Our DFT code strained the relaxed crystal, in PBE+D3."], "in_general": "The cell is strained slightly along each independent direction, its atoms are relaxed, and the elastic constants are read from the stresses, in the ground state's own method and magnetic order. The moduli are Hill's means for a dense polycrystal at 0 K. They say how a perfect crystal gives at first, and nothing of when it yields or breaks. Our DFT code, VASP or ABINIT gives the forces and stresses, and our own scripts fit the constants to them. Outside our DFT code they also relax the atoms, and they correct VASP's stress for its cutoff.", "caveats": ["The ground state's runs didn't search the filling of the open d or f shell, so a state of lower energy, perhaps with a gap, may have been missed."]}, "notes": ["Our DFT code strained the relaxed crystal, in PBE+D3."], "structure": {"cell": {"a": 5.678, "b": 7.612, "c": 5.289}, "sites": [["Y", "4c", 0.0728, 0.25, 0.4773], ["Ti", "4a", 0, 0, 0], ["O", "4c", 0.4546, 0.25, 0.6219], ["O", "8d", 0.197, 0.5576, 0.689]], "relaxed_in": "PBE+D3", "starting_structure": "a measured one from the Crystallography Open Database"}, "values": {"bulk_modulus_in_GPa": 192, "shear_modulus_in_GPa": 82, "Young's_modulus_in_GPa": 216}, "notes_on_the_results": {"notes": ["Elastic constants in GPa (atoms relaxed under strains of about 2%, x along a and y in the plane of a and b): C₁₁ = 324, C₁₂ = 144, C₁₃ = 161, C₂₂ = 288, C₂₃ = 111, C₃₃ = 294, C₄₄ = 68.7, C₅₅ = 84.6, C₆₆ = 97.9.", "A polycrystal, by Hill's mean: bulk modulus 192 GPa, shear modulus 82.1 GPa, Young's modulus 216 GPa, Poisson's ratio 0.31."]}, "run_times": {"this_calculation": ["Our DFT code, PBE+D3 relaxation in a fixed cell for the elastic constants, 7 runs (20 atoms, 1,404 k-points, spin-polarised): from 2.0 min (2 steps) to 14 min (6 steps) on 16 vCPUs, summing to 52 min."]}}